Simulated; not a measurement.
{"formula": "MnRh4Zn2Ge", "space_group": "P4/mmm", "property": "orbital make-up of the electronic states", "method": {"name": "r²SCAN, with Löwdin's projections of the states", "program": "our DFT code", "known_error": "In our tests on 61 crystals, our DFT code and VASP agreed within 0.05 eV on a centre and 1 point on a share nine times in ten, but another choice of orbitals often changes a share by 10 to 60% of itself, and typically moves a centre by 0.1 eV, or by 0.3 for an early metal's d and 0.7 for a metal's p."}, "notes": ["Our DFT code projects the states on free atoms' orbitals, made orthogonal by Löwdin's method, and our own script averages over energy, so counts and shares are approximate.", "A shell's centre is the mean energy of the middle 80% of its filled states, over all its element's atoms, and its marks are the means around their 10% and 90% points. Its count includes its share of the bonds, so a formally empty shell has one too.", "In our tests against measurement (in arXiv:1505.05245 and arXiv:2007.11150), r²SCAN put the d states of Zn and Cd 1.6 to 3.2 eV too high.", "Energies are from the Fermi level, and states are counted down to −12 eV, or −17 for Zn 3d, Ge 4s and Ge 4p. A shell may have gaps between its marks, so its centre is a mean and needn't be a level. Weight in a distant band can pull a mark far out, and the centre too.", "Densities of states are of both spins, and are converged to about 5%, except beside narrow peaks and in dips. Those at the Fermi level are averaged over about 0.1 eV, so beside a steep edge they take in its tail.", "The rest of the states lies in shells that aren't named, such as most elements' outer s, or in no orbital, as between the atoms. Most metals' empty p shells aren't projected on, so their neighbours' counts and shares take in part of that weight.", "The remaining notes are on the crystal's structure and ground state.", "r²SCAN can give a metal moments that are too large, or that the real one lacks, and can choose the wrong order."], "values": {"filled_shells": {"Mn 3d": {"electrons_per_atom": 5.5, "centre_eV": -2.8, "lower_mark_eV": -4.4, "upper_mark_eV": -0.9}, "Rh 4d": {"electrons_per_atom": 8.6, "centre_eV": -2.57, "lower_mark_eV": -5.1, "upper_mark_eV": -0.9}, "Zn 3d": {"electrons_per_atom": 10.0, "centre_eV": -7.17, "lower_mark_eV": -7.4, "upper_mark_eV": -6.2}, "Ge 4s": {"electrons_per_atom": 1.4, "centre_eV": -9.84, "lower_mark_eV": -11.0, "upper_mark_eV": -4.5}, "Ge 4p": {"electrons_per_atom": 2.9, "centre_eV": -4.67, "lower_mark_eV": -7.3, "upper_mark_eV": -1.7}}, "states_at_the_fermi_level_per_eV_per_atom": 0.43, "mean_states_per_eV_per_atom_in_ranges_from_the_fermi_level": {"−1.5 to 0 eV": 0.9, "−0.3 to 0 eV": 0.54, "0 to 0.3 eV": 0.3, "0 to 1.5 eV": 0.35}, "shares_at_the_fermi_level_percent": {"Rh 4d": 73, "Mn 3d": 11, "Ge 4p": 4, "Ge 4s": 1, "Zn 3d": 1, "the rest": 11}, "states_at_the_fermi_level_per_eV_per_atom_of_its_element": {"Mn 3d": 0.37, "Rh 4d": 0.63, "Zn 3d": 0.012, "Ge 4s": 0.034, "Ge 4p": 0.14}}, "structure": {"cell": {"a": 4.232, "c": 6.03}, "sites": [["Mn", "1a", 0, 0, 0], ["Rh", "4i", 0, 0.5, 0.2586], ["Zn", "1b", 0, 0, 0.5], ["Zn", "1c", 0.5, 0.5, 0], ["Ge", "1d", 0.5, 0.5, 0.5]], "relaxed_in": "r²SCAN", "starting_structure": "a calculated one from the Open Quantum Materials Database"}, "ground_state": {"method": "r²SCAN", "program": "our DFT code", "energy_above_hull_meV_per_atom": 10, "magnetic_order": "antiferromagnetic"}, "notes_on_the_results": {"notes": ["Within 1.5 eV of the Fermi level the density of states, per eV and atom and averaged over about 0.1 eV, is highest (1.60) at the lower end of that range. Within 1.5 eV of the Fermi level it is lowest (0.17) at +0.40 eV."]}, "run_times": {"this_property": ["Our DFT code, r²SCAN single point with density of states (16 atoms, 270 k-points, 1,408-point k-mesh for the density of states, spin-polarised): 72 s on 16 vCPUs (AMD EPYC)."]}}